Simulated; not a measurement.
{"formula": "CaB5O7F3", "space_group": "Cmc2_1", "property": "band gap under pressure", "method": {"name": "r²SCAN, from cells of slightly less and more volume with the shape and atoms relaxed, at 0 K", "program": "dft", "known_error": "In our tests of r²SCAN on nine mostly stiff crystals without moments, the gap's dE/d ln V was on average 1.0 eV from the measured one and its dE/dP 7 meV per GPa, though a soft crystal's error per GPa can be many times that."}, "notes": ["The remaining notes are on the crystal's structure and ground state.", "The gap in r²SCAN is typically 20 to 30% too narrow, by our tests."], "structure": {"cell": {"a": 9.895, "b": 8.38, "c": 7.947}, "sites": [["Ca", "4a", 0, 0.2393, 0], ["B", "4a", 0, 0.1726, 0.3772], ["B", "8b", 0.1338, 0.3618, 0.5769], ["B", "8b", 0.2362, 0.2328, 0.3245], ["O", "4a", 0, 0.3119, 0.4978], ["O", "8b", 0.1158, 0.1748, 0.2691], ["O", "8b", 0.1441, 0.2936, 0.7436], ["O", "8b", 0.2449, 0.3172, 0.4703], ["F", "4a", 0, 0.0317, 0.4782], ["F", "8b", 0.1304, 0.4685, 0.0884]], "relaxed_in": "r²SCAN", "starting_structure": "a calculated one from the Open Quantum Materials Database"}, "values": {"gap_slope_with_pressure_meV_per_GPa": 106, "gap_slope_with_log_volume_eV": -4.87, "least_direct_gap_slope_with_log_volume_eV": -4.87, "hydrostatic_bulk_modulus_GPa": 45.9}, "ground_state": {"method": "r²SCAN", "program": "dft", "energy_above_hull_meV_per_atom": 0, "band_gap_eV": 7.56, "magnetic_order": "none"}, "notes_on_the_results": {"notes": ["With 2% less and more volume (steps of 0.02 in ln V), and the shape and atoms relaxed, the pressure changes by +0.92 and −0.91 GPa, which is a bulk modulus of 45.9 GPa. Each 1% of volume changes a by 0.18%, b by 0.34% and c by 0.48%.", "The r²SCAN gap changes by +98 meV when squeezed and by −97 meV when stretched, so dE/d ln V is −4.87 eV and dE/dP is 106.2 meV per GPa.", "The gap stays direct, so the least direct gap has nearly the same slope."]}, "run_times": {"this_property": ["r²SCAN relaxation in a fixed cell, 8 runs (32 atoms, 128 k-points): from 24 s (3 steps) to 38 s (6 steps) on 16 vCPUs (AMD EPYC), summing to 4.0 min.", "r²SCAN single point with band energies, 3 runs (32 atoms, 32 k-points, bands at 36 k-points): 12 to 15 s each on 16 vCPUs (AMD EPYC), summing to 40 s.", "Together these used 74 vCPU-minutes."]}}